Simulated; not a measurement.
{"formula": "C12H24MnN6O8", "space_group": "P-1", "property": "band gap", "method": {"name": "HSE06, without phonons or spin–orbit coupling", "program": "dft", "known_error": "In our tests on eight chalcogenides of divalent manganese, HSE06 missed the measured gap by 0.3 eV on average, and was about 1 eV too narrow in the one oxide."}, "notes": ["The least direct gap is taken within one spin.", "HSE06's band edges were sought on its k-mesh, at points where the ground state's bands lie at or near their edges, and where its own levels pointed to a narrower gap. So a place that symmetry doesn't fix is usually taken from those bands, and is only rough.", "Excitations within a partly filled d shell can absorb light far below this gap.", "Coordinates of k are in the reciprocal axes of the conventional cell.", "The remaining notes are on the crystal's structure and ground state.", "r²SCAN+rVV10 can choose the wrong magnetic order, or give one to a crystal that really has none."], "caution": "The crystal's structure or ground state is in some doubt; see the notes after the results.", "values": {"band_gap_eV": 3.04, "gap_type": "between opposite spins", "valence_top_at": "zone-boundary point k = (−0.5, 0.5, 0.5)", "conduction_bottom_at": "zone-boundary point k = (0, 0, 0.5)", "least_direct_gap_eV": 3.23, "least_direct_gap_at": "near k = (0.39, −0.61, 0.46)"}, "structure": {"cell": {"a": 6.907, "b": 8.558, "c": 9.054, "alpha": 100.74, "beta": 97.19, "gamma": 117.03}, "sites": [["N", "2i", 0.1004, 0.4894, 0.6643], ["N", "2i", 0.1709, 0.2897, 0.9694], ["N", "2i", 0.2496, 0.6253, 0.9276], ["H", "2i", 0.0439, 0.8543, 0.6581], ["H", "2i", 0.0415, 0.1849, 0.7329], ["H", "2i", 0.016, 0.3743, 0.5736], ["H", "2i", 0.1156, 0.6095, 0.6511], ["H", "2i", 0.2855, 0.8789, 0.648], ["H", "2i", 0.2576, 0.8362, 0.9326], ["H", "2i", 0.3097, 0.425, 0.2037], ["H", "2i", 0.3671, 0.0106, 0.0702], ["H", "2i", 0.3128, 0.136, 0.5553], ["H", "2i", 0.3842, 0.7299, 0.1628], ["H", "2i", 0.3599, 0.3444, 0.5179], ["H", "2i", 0.4166, 0.7085, 0.4588], ["Mn", "1a", 0, 0, 0], ["C", "2i", 0.1193, 0.3064, 0.8299], ["C", "2i", 0.1574, 0.476, 0.8065], ["C", "2i", 0.2688, 0.4409, 0.09], ["C", "2i", 0.3072, 0.6067, 0.0669], ["C", "2i", 0.3348, 0.1396, 0.3254], ["C", "2i", 0.4046, 0.2368, 0.4958], ["O", "2i", 0.1293, 0.8251, 0.5899], ["O", "2i", 0.1537, 0.1195, 0.2472], ["O", "2i", 0.2742, 0.9604, 0.9626], ["O", "2i", 0.451, 0.0788, 0.2676]], "relaxed_in": "r²SCAN+rVV10", "starting_structure": "a measured one from the Crystallography Open Database"}, "ground_state": {"method": "r²SCAN+rVV10", "program": "dft", "energy_above_hull_meV_per_atom": 132, "band_gap_eV": 1.31, "magnetic_order": "ferromagnetic", "kind_of_order_is_decided_in_this_method": false}, "notes_on_the_results": {"notes": ["The valence top is in the majority spin, and the conduction bottom in the other.", "The remaining notes are on the crystal's structure and ground state.", "Its volume ends 8% smaller than in the measured structure from which it began. The calculation leaves out thermal and zero-point expansion.", "The magnetic order is undecided, since the lowest states are too close to rank with confidence.", "The gap depends on the order: in r²SCAN+rVV10 and on the same k-points, another state, with opposed spins and no net moment, has a gap that is 0.17 eV wider."]}, "run_times": {"this_property": ["HSE06 single point with band energies (51 atoms, 18 k-points, bands at 8 k-points, spin-polarised): 58 s on 16 vCPUs (AMD EPYC)."]}}